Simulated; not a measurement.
{"material": "Sn(100) on YSi(010) (CrB structure)", "family": "metal films on ceramics with which they would react", "design": {"metal": "Sn(100)", "substrate": "YSi(010)"}, "interface": "Sn(100) on YSi(010) (CrB structure)", "metal_structure": "β-tin", "model": "A clean film on a clean face, at 0 K. It is strained to a common cell with at least six of its atoms to a layer, and never to a smaller one or a multiple of that, even where the two lattices match, so it usually meets the face at many different sites. The work of adhesion is the work to part them, or twice the metal's surface energy if that is less. The contact angle follows from it by the Young–Dupré equation.", "method": "r²SCAN+rVV10 with PAW at 450 eV, in the DFT code. The learned potential PET-MAD searched for the face's reconstruction and the film's placing, and DFT relaxed the lowest that it found, with the ceramic's lower half held and the film's outer layers rigid. There is no dipole correction. Each material's crystal and surface energy, and an insulator's band edges, were calculated once beforehand, and aren't among this design's timed runs.", "check_against_measurements": {"summary": "This method failed its check. On 45 pairs that would react, changes in the work of adhesion were 1.3 J/m² from those of liquid drops, mostly read at second hand, where 0.45 was allowed and predicting none gives 0.94. Under half of the large changes had the right sign. The drops' works were divided by 0.78, for temperature. A real drop lies on the products of its reaction, while this film lies on the unreacted crystal. The angle was not scored, and the height and any barrier are unchecked.", "properties": {}}, "caution": "Some of these results are doubtful; see the notes after them.", "work_of_adhesion_J_per_m2": 1.19, "work_to_part_J_per_m2": 1.71, "work_to_part_before_sides_relax_J_per_m2": 1.96, "work_to_part_by_PET_MAD_J_per_m2": 1.45, "given_back_as_sides_relax_J_per_m2": {"film": 0.12, "ceramic": 0.13}, "contact_angle_degrees": 0, "metal_surface_energy_J_per_m2": 0.59, "ceramic_surface_energy_mean_of_both_faces_J_per_m2": 1.23, "first_layer_above_highest_ceramic_atom_angstrom": 2.53, "first_layer_to_nearest_ceramic_atom": {"Sn–Y": {"least_angstrom": 3.03, "mean_angstrom": 3.16, "film_atoms": 16, "film_atoms_near_the_least": 15, "near_means_within_angstrom": 0.35}, "Sn–Si": {"least_angstrom": 2.96, "mean_angstrom": 3.79, "film_atoms": 16, "film_atoms_near_the_least": 1, "near_means_within_angstrom": 0.35}}, "in_the_top_angstrom_of_a_cell_of_the_bare_face": "1 Y and 1 Si", "area_angstrom2": 147.5, "film_principal_strains": [0.0162, -0.02], "angle_as_laid_between_film_shortest_in_plane_bond_and_face_shortest_repeat_degrees": 15.6, "k_mesh": [2, 2, 1], "crystals": ["YSi is indexed in Cmcm, with a = 4.275 Å, b = 10.536 Å, c = 3.833 Å, as DFT relaxed it. It started from the Materials Project's entry mp-9972, which PET-MAD relaxed first."], "structure_relaxed_by_PET_MAD": {"cell_angstrom": [[0.0, 11.499, 0.0], [-12.825, 0.0, 0.0], [0.0, 0.0, 30.792]], "elements": ["Y", "Y", "Y", "Y", "Y", "Y", "Y", "Y", "Y", "Si", "Si", "Si", "Si", "Si", "Si", "Si", "Si", "Si", "Si", "Si", "Si", "Si", "Si", "Si", "Si", "Si", "Si", "Y", "Y", "Y", "Y", "Y", "Y", "Y", "Y", "Y", "Y", "Y", "Y", "Y", "Y", "Y", "Y", "Y", "Y", "Si", "Si", "Si", "Si", "Si", "Si", "Si", "Si", "Si", "Si", "Si", "Si", "Si", "Si", "Si", "Si", "Si", "Si", "Y", "Y", "Y", "Y", "Y", "Y", "Y", "Y", "Y", "Sn", "Sn", "Sn", "Sn", "Sn", "Sn", "Sn", "Sn", "Sn", "Sn", "Sn", "Sn", "Sn", "Sn", "Sn", "Sn", "Sn", "Sn", "Sn", "Sn", "Sn", "Sn", "Sn", "Sn", "Sn", "Sn", "Sn", "Sn", "Sn", "Sn", "Sn", "Sn", "Sn", "Sn", "Sn", "Sn", "Sn", "Sn", "Sn", "Sn", "Sn", "Sn", "Sn", "Sn", "Sn", "Sn", "Sn", "Sn", "Sn", "Sn", "Sn", "Sn", "Sn", "Sn", "Sn", "Sn", "Sn", "Sn", "Sn", "Sn", "Sn", "Sn", "Sn", "Sn"], "positions_angstrom": [[-0.0, 2.875, 5.5], [-4.275, 2.875, 5.5], [-8.55, 2.875, 5.5], [-0.0, 6.708, 5.5], [-4.275, 6.708, 5.5], [-8.55, 6.708, 5.5], [-0.0, 10.541, 5.5], [-4.275, 10.541, 5.5], [-8.55, 10.541, 5.5], [-2.138, 0.958, 6.094], [-6.413, 0.958, 6.094], [-10.688, 0.958, 6.094], [-2.138, 4.791, 6.094], [-6.413, 4.791, 6.094], [-10.688, 4.791, 6.094], [-2.138, 8.624, 6.094], [-6.413, 8.624, 6.094], [-10.688, 8.624, 6.094], [-2.138, 2.875, 7.699], [-6.413, 2.875, 7.699], [-10.688, 2.875, 7.699], [-2.138, 6.708, 7.699], [-6.413, 6.708, 7.699], [-10.688, 6.708, 7.699], [-2.138, 10.541, 7.699], [-6.413, 10.541, 7.699], [-10.688, 10.541, 7.699], [0.0, 0.958, 8.384], [-4.275, 0.958, 8.384], [-8.55, 0.958, 8.384], [0.0, 4.791, 8.384], [-4.275, 4.791, 8.384], [-8.55, 4.791, 8.384], [0.0, 8.624, 8.384], [-4.275, 8.624, 8.384], [-8.55, 8.624, 8.384], [-2.138, 2.871, 10.72], [-6.412, 2.866, 10.724], [-10.695, 2.872, 10.703], [-2.145, 6.716, 10.717], [-6.411, 6.716, 10.694], [-10.688, 6.712, 10.711], [-2.138, 10.538, 10.732], [-6.412, 10.561, 10.734], [-10.687, 10.54, 10.724], [-0.002, 0.944, 11.411], [-4.268, 0.959, 11.39], [-8.56, 0.96, 11.384], [-0.004, 4.789, 11.373], [-4.281, 4.786, 11.387], [-8.552, 4.788, 11.364], [0.0, 8.626, 11.379], [-4.285, 8.645, 11.408], [-8.543, 8.645, 11.39], [-0.004, 2.901, 12.91], [-4.258, 2.872, 12.952], [-8.573, 2.879, 12.92], [-0.002, 6.711, 12.936], [-4.3, 6.708, 12.902], [-8.53, 6.7, 12.881], [0.009, 10.488, 12.942], [-4.271, 10.576, 12.965], [-8.555, 10.573, 12.958], [-2.046, 0.952, 13.843], [-6.423, 1.058, 13.799], [-10.754, 0.973, 13.802], [-2.165, 4.818, 13.759], [-6.427, 4.813, 13.741], [-10.675, 4.807, 13.744], [-2.197, 8.558, 13.8], [-6.422, 8.636, 13.809], [-10.614, 8.537, 13.77], [-1.557, 3.343, 16.422], [-1.76, 9.948, 16.516], [-4.653, 3.865, 16.237], [-4.557, 8.951, 16.369], [-7.959, 3.425, 16.231], [-8.369, 9.048, 16.347], [-11.143, 3.345, 16.436], [-11.361, 9.616, 16.531], [-2.784, 6.448, 16.452], [-3.618, 0.952, 16.509], [-6.341, 6.542, 16.412], [-6.359, -0.155, 16.626], [-9.453, 6.216, 16.37], [-9.245, 0.683, 16.51], [-12.627, 6.659, 15.892], [-12.713, 0.793, 16.402], [-0.149, 6.456, 19.219], [-0.259, 0.743, 19.388], [-3.342, 6.435, 19.39], [-3.476, 0.676, 19.41], [-6.583, 6.374, 19.344], [-6.685, 0.636, 19.443], [-9.838, 6.395, 19.338], [-9.848, 0.652, 19.411], [-1.349, 3.606, 19.354], [-1.323, 9.339, 19.381], [-4.562, 3.592, 19.315], [-4.545, 9.259, 19.36], [-7.723, 3.531, 19.285], [-7.762, 9.199, 19.347], [-10.925, 3.517, 19.369], [-10.952, 9.296, 19.399], [-1.957, 3.546, 22.358], [-1.957, 9.295, 22.358], [-5.163, 3.546, 22.358], [-5.163, 9.295, 22.358], [-8.369, 3.546, 22.358], [-8.369, 9.295, 22.358], [-11.576, 3.546, 22.358], [-11.576, 9.295, 22.358], [-2.758, 6.42, 22.358], [-2.758, 0.671, 22.358], [-5.965, 6.42, 22.358], [-5.965, 0.671, 22.358], [-9.171, 6.42, 22.358], [-9.171, 0.671, 22.358], [-12.377, 6.42, 22.358], [-12.377, 0.671, 22.358], [-0.354, 6.42, 25.292], [-0.354, 0.671, 25.292], [-3.56, 6.42, 25.292], [-3.56, 0.671, 25.292], [-6.766, 6.42, 25.292], [-6.766, 0.671, 25.292], [-9.972, 6.42, 25.292], [-9.972, 0.671, 25.292], [-1.155, 3.546, 25.292], [-1.155, 9.295, 25.292], [-4.362, 3.546, 25.292], [-4.362, 9.295, 25.292], [-7.568, 3.546, 25.292], [-7.568, 9.295, 25.292], [-10.774, 3.546, 25.292], [-10.774, 9.295, 25.292]]}, "structure_relaxed_by_DFT": {"cell_angstrom": [[0.0, 11.499, 0.0], [-12.825, 0.0, 0.0], [0.0, 0.0, 30.792]], "elements": ["Y", "Y", "Y", "Y", "Y", "Y", "Y", "Y", "Y", "Si", "Si", "Si", "Si", "Si", "Si", "Si", "Si", "Si", "Si", "Si", "Si", "Si", "Si", "Si", "Si", "Si", "Si", "Y", "Y", "Y", "Y", "Y", "Y", "Y", "Y", "Y", "Y", "Y", "Y", "Y", "Y", "Y", "Y", "Y", "Y", "Si", "Si", "Si", "Si", "Si", "Si", "Si", "Si", "Si", "Si", "Si", "Si", "Si", "Si", "Si", "Si", "Si", "Si", "Y", "Y", "Y", "Y", "Y", "Y", "Y", "Y", "Y", "Sn", "Sn", "Sn", "Sn", "Sn", "Sn", "Sn", "Sn", "Sn", "Sn", "Sn", "Sn", "Sn", "Sn", "Sn", "Sn", "Sn", "Sn", "Sn", "Sn", "Sn", "Sn", "Sn", "Sn", "Sn", "Sn", "Sn", "Sn", "Sn", "Sn", "Sn", "Sn", "Sn", "Sn", "Sn", "Sn", "Sn", "Sn", "Sn", "Sn", "Sn", "Sn", "Sn", "Sn", "Sn", "Sn", "Sn", "Sn", "Sn", "Sn", "Sn", "Sn", "Sn", "Sn", "Sn", "Sn", "Sn", "Sn", "Sn", "Sn", "Sn", "Sn", "Sn", "Sn"], "positions_angstrom": [[-0.0, 2.875, 5.5], [-4.275, 2.875, 5.5], [-8.55, 2.875, 5.5], [-0.0, 6.708, 5.5], [-4.275, 6.708, 5.5], [-8.55, 6.708, 5.5], [-0.0, 10.541, 5.5], [-4.275, 10.541, 5.5], [-8.55, 10.541, 5.5], [-2.138, 0.958, 6.094], [-6.413, 0.958, 6.094], [-10.688, 0.958, 6.094], [-2.138, 4.791, 6.094], [-6.413, 4.791, 6.094], [-10.688, 4.791, 6.094], [-2.138, 8.624, 6.094], [-6.413, 8.624, 6.094], [-10.688, 8.624, 6.094], [-2.138, 2.875, 7.699], [-6.413, 2.875, 7.699], [-10.688, 2.875, 7.699], [-2.138, 6.708, 7.699], [-6.413, 6.708, 7.699], [-10.688, 6.708, 7.699], [-2.138, 10.541, 7.699], [-6.413, 10.541, 7.699], [-10.688, 10.541, 7.699], [0.0, 0.958, 8.384], [-4.275, 0.958, 8.384], [-8.55, 0.958, 8.384], [0.0, 4.791, 8.384], [-4.275, 4.791, 8.384], [-8.55, 4.791, 8.384], [0.0, 8.624, 8.384], [-4.275, 8.624, 8.384], [-8.55, 8.624, 8.384], [-2.137, 2.869, 10.713], [-6.411, 2.864, 10.73], [-10.698, 2.872, 10.701], [-2.151, 6.715, 10.723], [-6.41, 6.717, 10.694], [-10.683, 6.716, 10.721], [-2.141, 10.537, 10.728], [-6.41, 10.566, 10.736], [-10.685, 10.536, 10.721], [-0.0, 0.942, 11.404], [-4.257, 0.953, 11.401], [-8.568, 0.955, 11.395], [-0.006, 4.773, 11.374], [-4.283, 4.787, 11.388], [-8.547, 4.791, 11.377], [-0.003, 8.641, 11.387], [-4.292, 8.646, 11.41], [-8.53, 8.646, 11.393], [-0.002, 2.882, 12.909], [-4.25, 2.868, 12.927], [-8.585, 2.878, 12.904], [-0.005, 6.714, 12.898], [-4.315, 6.705, 12.899], [-8.517, 6.706, 12.89], [0.007, 10.504, 12.942], [-4.268, 10.572, 12.962], [-8.552, 10.57, 12.951], [-2.047, 0.949, 13.833], [-6.423, 1.052, 13.793], [-10.746, 0.971, 13.797], [-2.159, 4.812, 13.732], [-6.429, 4.802, 13.743], [-10.686, 4.811, 13.717], [-2.2, 8.556, 13.783], [-6.415, 8.639, 13.808], [-10.624, 8.564, 13.745], [-1.45, 3.397, 16.376], [-1.722, 9.927, 16.476], [-4.698, 3.784, 16.245], [-4.521, 8.924, 16.35], [-7.893, 3.44, 16.244], [-8.329, 8.992, 16.357], [-11.146, 3.369, 16.404], [-11.244, 9.673, 16.495], [-2.909, 6.362, 16.404], [-3.651, 0.974, 16.461], [-6.429, 6.55, 16.369], [-6.376, -0.213, 16.59], [-9.586, 6.177, 16.347], [-9.229, 0.764, 16.477], [-12.75, 6.843, 15.857], [-12.741, 0.765, 16.382], [-0.062, 6.49, 19.13], [-0.238, 0.747, 19.308], [-3.277, 6.422, 19.318], [-3.447, 0.686, 19.335], [-6.522, 6.366, 19.268], [-6.647, 0.617, 19.359], [-9.791, 6.392, 19.279], [-9.791, 0.638, 19.343], [-1.35, 3.653, 19.282], [-1.347, 9.324, 19.308], [-4.604, 3.586, 19.262], [-4.574, 9.246, 19.278], [-7.75, 3.52, 19.245], [-7.798, 9.17, 19.287], [-10.956, 3.51, 19.3], [-11.016, 9.286, 19.334], [-1.959, 3.542, 22.288], [-1.959, 9.292, 22.288], [-5.165, 3.542, 22.288], [-5.165, 9.292, 22.288], [-8.372, 3.542, 22.288], [-8.372, 9.292, 22.288], [-11.578, 3.542, 22.288], [-11.578, 9.292, 22.288], [-2.761, 6.417, 22.288], [-2.761, 0.668, 22.288], [-5.967, 6.417, 22.288], [-5.967, 0.668, 22.288], [-9.173, 6.417, 22.288], [-9.173, 0.668, 22.288], [-12.38, 6.417, 22.288], [-12.38, 0.668, 22.288], [-0.356, 6.417, 25.221], [-0.356, 0.668, 25.221], [-3.562, 6.417, 25.221], [-3.562, 0.668, 25.221], [-6.768, 6.417, 25.221], [-6.768, 0.668, 25.221], [-9.975, 6.417, 25.221], [-9.975, 0.668, 25.221], [-1.158, 3.542, 25.221], [-1.158, 9.292, 25.221], [-4.364, 3.542, 25.221], [-4.364, 9.292, 25.221], [-7.57, 3.542, 25.221], [-7.57, 9.292, 25.221], [-10.776, 3.542, 25.221], [-10.776, 9.292, 25.221]]}, "work_of_adhesion_is_capped": "The calculated work to part is larger than the metal's own work of cohesion, so the work of adhesion is the latter. The work to part is the interface's, and a margin of under about 0.1 J/m² doesn't settle which would break first.", "notes_on_the_results": {"warnings": ["The first layer's atoms have moved sideways against one another by 0.6 Å in rms, so that layer has turned or rearranged under the rest of the film, and the results are for that structure. In PET-MAD this placing takes 1.45 J/m² to part, against a median of 1.45 for all 16.", "The ceramic's top, from which the height is taken, is at its highest Y, and 0.24 Å above the bare face's. Of the atoms in its outer 1 Å, 9 of 9 Y have risen by 0.13 to 0.24 Å and 1 of 9 Si has sunk by 0.10 Å. The rest have kept their heights within 0.1 Å.", "By PET-MAD's energies of known phases, these two would react, by 0.03 eV an atom. This is their contact before any new phase has grown."]}, "run_times": ["search of a film's placings with PET-MAD (136 atoms): 127 s on 16 vCPUs (AMD EPYC).", "r²SCAN+rVV10 relaxation of a slab, 5 runs (64 to 136 atoms): 34 to 644 s each on 16 vCPUs (Intel Xeon)."]}